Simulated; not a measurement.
{"formula": "LaPtP", "space_group": "I4_1md", "property": "plasma frequency and Fermi velocity", "method": {"name": "r²SCAN", "program": "The DFT code and BoltzTraP2 26.3.1", "known_error": "In our tests on 28 metals, its plasma frequencies missed the measured ones by 13% in the median and were mostly too high, most of all in the magnets Fe and FeSn, at 1.7 and 2.6 times the measured."}, "notes": ["BoltzTraP2 interpolated the bands from 387 irreducible k-points. The sums over the Fermi surface are at 300 K, without spin–orbit coupling. The plasma frequency is Drude's, unscreened. All electrons are taken to have one mean free path λ, which isn't calculated. Correlations that make electrons heavier are left out."], "structure": {"cell": {"a": 4.18, "c": 14.571}, "sites": [["La", "4a", 0, 0, 0], ["Pt", "4a", 0, 0, 0.4143], ["P", "4a", 0, 0, 0.5828]], "relaxed_in": "r²SCAN", "starting_structure": "a calculated one from the Alexandria database"}, "values": {"plasma_frequency_eV": 2.51, "rms_fermi_velocity_1e5_m_per_s": 3.54, "resistivity_times_mean_free_path_1e-16_ohm_m2": 30.5, "lowest_plasma_frequency_eV": 1.85, "highest_plasma_frequency_eV": 2.78, "resistivity_times_mean_free_path_along_best_axis_1e-16_ohm_m2": 24.5, "resistivity_times_mean_free_path_along_worst_axis_1e-16_ohm_m2": 59.5}, "ground_state": {"method": "r²SCAN", "program": "dft", "energy_above_hull_meV_per_atom": 0, "magnetic_order": "none"}, "notes_on_the_results": {"notes": ["The plasma frequency is 2.78 eV in the ab plane and 1.85 along c, with a root mean square of 2.51. On their own k-mesh, these sums have 0.41 states per eV and atom at the Fermi level.", "The resistivity times λ is 24.5 × 10⁻¹⁶ Ω m² in the ab plane and 59.5 along c, with a harmonic mean of 30.5."]}, "run_times": {"this_property": ["r²SCAN single point with band energies, 2 runs (6 atoms, 400 k-points): 17 s (bands at 65 k-points) and 24 s (bands at 161 k-points) on 4 vCPUs (AMD EPYC).", "r²SCAN single point with band energies, 3 runs (6 atoms, 400 k-points): from 11 s (bands at 387 k-points) to 13 s (bands at 320 k-points) on 16 vCPUs (AMD EPYC), summing to 35 s.", "BoltzTraP2, band interpolation and Boltzmann transport, 3 runs (6 atoms, 5 bands): from 3 s (65 irreducible k-points) to 6 s (387 irreducible k-points) on 4 vCPUs (AMD EPYC), summing to 13 s.", "Together these used 13 vCPU-minutes."]}}